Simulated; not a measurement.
{"formula": "NaTlNiCl6", "space_group": "P-31c", "property": "relaxed structure and formation energy", "method": {"name": "r²SCAN+U+rVV10 (U = 2.4 eV on Ni)", "program": "our DFT code", "known_error": "On oxides and halides with a U in our tests, it missed measured formation enthalpies by 0.03 eV per atom and volumes by 2% on average. Its competing phases and elements may have used any of our builds. Put on one zero, their energies agreed within 0.13 meV per atom in nine of ten, but about one magnetic run in fifty ended in another state."}, "notes": ["A learned potential took the relaxation's first steps, and DFT finished it. No distortion of lower symmetry was looked for, except any that an order of spins or orbitals brings, so the crystal may be unstable against one.", "The values with spin–orbit coupling rest on a further run, with no atom moved and the spins started along c. All the others leave it out. In our tests on six compounds, our DFT code and VASP differed by 0.01 eV per atom on average in the coupling's effect on the formation energy.", "The hull is built from a list of measured and predicted phases of these elements, in the same method. Most of those were relaxed by a learned potential and then loosely by DFT, which in a few left the potential's cell as it was.", "The energies of the metals with a U, and of O₂, F₂ and Cl₂, each have a shift that is fitted to measured formation enthalpies.", "The formation energy is relative to bcc Na, hcp Tl, Ni's fitted energy and Cl₂'s fitted energy.", "Our list of phases has no other structure of this formula, so none was compared.", "In our tests on five chlorides and bromides, the gap in r²SCAN with a U was up to 1.5 eV too narrow.", "r²SCAN+U+rVV10 can choose the wrong magnetic order, or give one to a crystal that really has none."], "caution": "Some of these results are doubtful; see the notes after them.", "values": {"formation_energy_eV_per_atom": -1.189, "energy_above_hull_meV_per_atom": 2, "band_gap_eV": 2.72, "gap_is_direct": true, "least_direct_gap_eV": 2.72, "density_g_per_cm3": 3.87, "volume_Å3_per_atom": 23.78, "magnetic_order": "ferromagnetic", "kind_of_order_is_decided_in_this_method": false, "net_moment_μB_per_formula_unit": 2.0, "formation_energy_with_spin_orbit_eV_per_atom": -1.179, "band_gap_with_spin_orbit_eV": 2.71, "dimensions_of_bonding": 3, "is_polar": false, "nearest_neighbours_Å": {"Ni–Cl": 2.41, "Tl–Cl": 2.6, "Na–Cl": 2.79}, "neighbours": {"Na": "6 Cl at 2.79 Å [NaCl₆ octahedron]", "Tl": "6 Cl at 2.60 Å [TlCl₆ octahedron, angles 81 to 93°]", "Ni": "6 Cl at 2.41 Å [NiCl₆ octahedron]", "Cl": "1 Ni at 2.41 Å, 1 Tl at 2.60 Å and 1 Na at 2.79 Å"}, "shortest_distances_of_other_pairs_Å": {"Tl–Ni": 3.7}, "lowest_mixture_of_other_formulas": [{"formula": "Na3TlCl6", "space_group": "P-31c", "share_of_atoms": 0.37, "formation_energy_eV_per_atom": -1.598, "structure_is_by_analogy": true}, {"formula": "NiCl2", "space_group": "R-3m", "share_of_atoms": 0.333, "formation_energy_eV_per_atom": -1.039, "structure_is_from": "the Materials Project"}, {"formula": "TlCl3", "space_group": "C2/m", "share_of_atoms": 0.296, "formation_energy_eV_per_atom": -0.855, "structure_is_from": "the Materials Project"}], "energy_above_that_mixture_meV_per_atom": 2}, "structure": {"cell": {"a": 6.414, "c": 12.013}, "sites": [["Na", "2b", 0, 0, 0], ["Tl", "2c", "1/3", "2/3", 0.25], ["Ni", "2d", "2/3", "1/3", 0.25], ["Cl", "12i", 0.0226, 0.3677, 0.6324]], "relaxed_in": "r²SCAN+U+rVV10 (U = 2.4 eV on Ni)", "before_relaxation": {"source": "a calculated one from the Alexandria database", "space_group": "P-31c", "cell": {"a": 6.527, "c": 12.445}, "sites": [["Na", "2b", 0, 0, 0], ["Tl", "2c", "1/3", "2/3", 0.25], ["Ni", "2d", "2/3", "1/3", 0.25], ["Cl", "12i", 0.0273, 0.3743, 0.6365]]}}, "notes_on_the_results": {"notes": ["The lowest orders that were compared lie within 1 meV per magnetic atom of each other, so in this method the crystal would order only below about 10 K, if at all, unless other pairs of spins couple more strongly.", "Through its 6 Cl, Na shares corners with 6 Tl and 6 Ni. Through its 6 Cl, Tl shares edges with 3 Ni, and corners with 6 Na. Through its 6 Cl, Ni shares edges with 3 Tl, and corners with 6 Na.", "The magnetic order is undecided, since the lowest states are too close to rank with confidence.", "Occupations of the d shells' natural orbitals, out of 1 for each spin, with U = 2.4 eV on Ni: Ni, majority 1.00 × 5 and minority 1.00 × 2, 0.99, 0.17 × 2.", "The band gap is direct, at Γ. Both edges of the gap belong to the majority spin."]}, "run_times": {"relaxation_and_ground_state": ["The learned potential PET-OMat, first guess at the structure, which DFT may not use (18 atoms): 7 s on 4 vCPUs (Intel Xeon).", "Our DFT code, r²SCAN+U+rVV10 single point, 4 runs (18 atoms, 32 k-points): from 15 s (light settings) to 32 s (spin-polarised) on 4 vCPUs (Intel Xeon), summing to 87 s.", "Our DFT code, r²SCAN+U+rVV10 single point, 6 runs (spin-polarised): from 10 s to 33 s (both of those: 36 atoms, 16 k-points, light settings) on 16 vCPUs, summing to 2.0 min.", "Our DFT code, r²SCAN+U+rVV10 relaxation (18 atoms, 32 k-points, spin-polarised, 6 steps): 16 s on 16 vCPUs (Intel Xeon).", "Our DFT code, r²SCAN+U+rVV10 single point with band energies, 3 runs (18 atoms, spin-polarised): from 12 s (18 k-points, bands at 14 k-points) to 25 s (108 k-points, bands at 10 k-points) on 16 vCPUs, summing to 51 s.", "Our DFT code, r²SCAN+U+rVV10+SOC single point with band energies (18 atoms, 18 k-points, bands at 14 k-points): 28 s on 16 vCPUs (Intel Xeon).", "Together these used 64 vCPU-minutes."]}}